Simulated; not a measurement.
{"material": "amorphous Si₇₃Ba₁₇Al₁₀ oxynitride with 63% N", "family": "silicate glasses and oxynitrides", "design": {"base": "Si", "second": "Al", "second_percent": 10, "third": "Ba", "third_percent": 17, "fourth": null, "fourth_percent": 0, "nitrogen": 63}, "nominal_atomic_percent": {"Al": 4.25, "Ba": 7.22, "N": 36.23, "O": 21.28, "Si": 31.02}, "method": "The learned potential PET-MAD-S 1.6 cooled 6 melts of about 100 atoms (starting temperature 3700 to 4300 K) at 82 to 95 K/ps, with its pressure corrected to DFT's, to 45% of their starting temperature, and then to 300 K in a few ps. r²SCAN+rVV10 then relaxed each glass's atoms and volume at 0 K. Springs kept the hot anions from pairing. So fast a quench leaves more disorder than a real glass has, and the composition may really crystallise or unmix. VASP then calculated the cells in r²SCAN+rVV10 at one k-point, without spin. A cell counts as relaxed if no force is over 0.15 eV/Å. A learned potential proposes how the ions follow a strain or a field, and directions in which it slides are pinned. That can leave one cell's modulus a fifth too high. The moduli are Voigt's averages, an upper bound. Neighbours are counted within 1.32 times the cation's usual distance to its three nearest anions, and their means are over the cations. The mean bond length averages each kind of bond's median. The formation energy is from the elements' crystals and molecules, whose runs had their own cutoff and k-meshes, with no correction. The electrons' responses are plain r²SCAN's. The spectrum is of independent electrons on a finer mesh, with the empty bands raised by HSE06's shift. Tauc's line is fitted where α is 30,000 to 200,000 per cm, and no gap is given where it ends well below the cells' lowest transitions. The index is at 633 nm, from ε∞ in a finite field, with that spectrum's dispersion.", "check_against_measurements": {"summary": "Against measurements on dense films and bulk glasses of oxides and oxynitrides, this method's mean error, and its root-mean-square error in a change, were: density 1% low and 5% (45 cases); Young's modulus 18% low and 21% (29 cases); index 1% high and 3% (34 cases); dielectric constant κ 3% low and 37% (76 cases); Tauc gap 13% low and 23% (31 cases, and 1 with no value). Over amorphous materials of all sorts, they were 1% high and 2% for 50 bond lengths, and 1% high and 13% for 53 coordination numbers. No formation energy or thermal conductivity was compared.", "properties": {"density": {"bar": "met", "least_change_taken_as_resolved": "12%"}, "Young's modulus": {"bar": "missed, with an error in a change of 21% (23% among films), against a bar of 11% and 64% for predicting no change", "least_change_taken_as_resolved": "26%"}, "refractive index": {"bar": "missed, with an error in a change of 4.1% among films, against a bar of 3.5% and 19% for predicting no change", "least_change_taken_as_resolved": "7%"}, "dielectric constant κ": {"bar": "missed, with an error in a change of 37% (45% among films), against a bar of 15% and 90% for predicting no change", "least_change_taken_as_resolved": "57%"}, "Tauc gap": {"bar": "missed, with an error in a change of 23%, against a bar of 9% and 39% for predicting no change", "least_change_taken_as_resolved": "26%"}, "mean bond length": {"bar": "missed, with an error in a change of 2.7% among films, against a bar of 2% and 22% for predicting no change", "least_change_taken_as_resolved": "4%"}, "mean coordination number": {"bar": "missed, with an error in a change of 13% (15% among films), against a bar of 10% and 69% for predicting no change", "least_change_taken_as_resolved": "17%"}}}, "density_g_per_cm3": {"mean": 3.433, "standard_error": 0.054, "cells": 6}, "youngs_modulus_gpa": {"mean": 122.75, "standard_error": 9.129, "cells": 6}, "refractive_index": {"mean": 1.856, "standard_error": 0.011, "cells": 4}, "static_dielectric_constant": {"mean": 9.51, "standard_error": 0.184, "cells": 4}, "tauc_gap_ev": {"mean": 4.582, "standard_error": 0.101, "cells": 4}, "mean_coordination": {"mean": 4.567, "standard_error": 0.063, "cells": 6}, "mean_bond_length_angstrom": {"mean": 2.06, "standard_error": 0.02, "cells": 6}, "formation_energy_ev_per_atom": {"mean": -1.831, "standard_error": 0.011, "cells": 6}, "reuss_lower_bound_on_youngs_modulus_gpa": 112.837, "neighbours": {"Al": {"N": {"number": 2.76, "median_distance_angstrom": 1.863}, "O": {"number": 1.24, "median_distance_angstrom": 1.779}}, "Ba": {"N": {"number": 4.047, "median_distance_angstrom": 2.958}, "O": {"number": 3.442, "median_distance_angstrom": 2.898}}, "N": {"Al": {"number": 0.318, "median_distance_angstrom": 1.863}, "Ba": {"number": 0.802, "median_distance_angstrom": 2.958}, "Si": {"number": 2.424, "median_distance_angstrom": 1.731}}, "O": {"Al": {"number": 0.244, "median_distance_angstrom": 1.779}, "Ba": {"number": 1.165, "median_distance_angstrom": 2.898}, "Si": {"number": 1.669, "median_distance_angstrom": 1.66}}, "Si": {"N": {"number": 2.828, "median_distance_angstrom": 1.731}, "O": {"number": 1.14, "median_distance_angstrom": 1.66}}}, "spectrum": {"note": "Near and below the gap it includes the defect states that so fast a quench leaves.", "photon_energy_ev": [3.6, 4.1, 4.6, 5.1, 5.6, 6.1, 6.6, 7.1, 7.6], "epsilon_2": [0.002, 0.011, 0.051, 0.2, 0.467, 0.873, 1.399, 1.929, 2.503]}, "notes_on_the_results": {"remarks": ["HSE06's highest filled and lowest empty levels at Γ, which may be a defect's, lie 3.85, 4.48, 4.31, 3.60 eV apart in the cells. It puts the six levels on each side of the gap 0.90 eV further apart, on average, than r²SCAN does.", "Tauc's line is fitted to the cells' mean r²SCAN spectrum of independent electrons, raised by that much, where α is 30,000 to 200,000 cm⁻¹. α first reaches 10,000 cm⁻¹ at 4.85 eV and 100,000 cm⁻¹ at 5.95 eV.", "The cells' own indices are 1.825, 1.851, 1.872, 1.873, and those cells' mean density is 3.423 g/cm³."]}, "run_times": ["melt and quench on the learned potential PET-MAD-S 1.6 (with VASP's single points, to correct its pressure), 6 runs (99 to 103 atoms): 6,977 to 12,894 s each on 4 vCPUs (AMD EPYC).", "r²SCAN+rVV10 relaxation in VASP, 6 runs (99 to 103 atoms): 420 to 992 s each on 16 vCPUs (AMD EPYC, Intel Xeon).", "r²SCAN response to a field in VASP, 4 runs (99 to 103 atoms): 1,147 to 1,786 s each on 16 vCPUs (AMD EPYC).", "r²SCAN+rVV10 force constants in VASP, 4 runs (99 to 103 atoms): 534 to 772 s each on 16 vCPUs (AMD EPYC).", "r²SCAN+rVV10 elastic constants in VASP, 6 runs (99 to 103 atoms): 680 to 1,007 s each on 16 vCPUs (AMD EPYC, Intel Xeon).", "HSE06 levels in VASP, 4 runs (99 to 103 atoms): 141 to 213 s each on 16 vCPUs (AMD EPYC, Intel Xeon).", "r²SCAN optical spectrum in VASP, 4 runs (99 to 103 atoms): 518 to 765 s each on 16 vCPUs (AMD EPYC, Intel Xeon)."]}